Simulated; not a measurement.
{"formula": "Ba13Sn8Si6As22", "space_group": "I-42m", "property": "point defect", "of": {"defect": "In on Sn's site"}, "method": {"name": "HSE06 supercell at one k-point, with the atoms held where r²SCAN+rVV10 left them after a search in PBEsol, and corrected for its size", "program": "VASP 6.6.1, with our DFT code for the band gap and the permittivities, and pydefect 0.10.1 for the correction"}, "notes": ["Only the nearest neighbours are listed, so longer bonds may be left out."], "caution": "The crystal's structure or ground state is in some doubt; see the notes after the results.", "values": {"host_band_gap_eV": 1.18, "stable_charges": [1, 0, -1], "transition_levels": [{"charges": "+1/0", "above_valence_band_eV": 0.2, "below_conduction_band_eV": 0.98}, {"charges": "0/-1", "above_valence_band_eV": 0.44, "below_conduction_band_eV": 0.73}]}, "structure": {"cell": {"a": 14.488, "c": 13.624}, "sites": [["Ba", "2a", 0, 0, 0], ["Ba", "8i", 0.1675, 0.1675, 0.326], ["Ba", "16j", 0.1255, 0.367, 0.5844], ["Sn", "16j", 0.0497, 0.2279, 0.8334], ["Si", "4d", 0, 0.5, 0.25], ["Si", "8i", 0.0846, 0.0846, 0.5994], ["As", "4e", 0, 0, 0.2844], ["As", "8g", 0.1868, 0, 0.5], ["As", "8i", 0.1695, 0.1695, 0.9738], ["As", "8i", 0.1791, 0.1791, 0.6981], ["As", "16j", 0.0922, 0.3982, 0.3444]], "relaxed_in": "r²SCAN+rVV10", "starting_structure": "a measured one from the Crystallography Open Database"}, "ground_state": {"method": "r²SCAN+rVV10", "program": "our DFT code", "energy_above_hull_meV_per_atom": 0, "magnetic_order": "none"}, "notes_on_the_results": {"notes": ["Charges from +1 to −1 were calculated, in a supercell of 49 atoms whose images lie 12.3 Å apart. There, at one mean-value k-point, away from Γ, VASP relaxed ten defect structures with PBEsol, and then, with r²SCAN+rVV10, the best at each charge that the defect held. A relaxation stops, often at its first step in the second functional, once it is predicted to gain under 4 meV more in the first or 8 meV in the second, and that gain is counted. One that runs out of steps may have up to 50 meV left. The size correction (after Kumagai and Oba) uses a static permittivity taken as 20 to 23 by axis. In our DFT code's perturbation theory with r²SCAN a polar vibration is too near zero in frequency to fix the permittivity, and that vibration is taken as real and very soft.", "VASP then ran HSE06 on three of the defect's structures and on the perfect cell, with the atoms held. Those are the states that were stable in r²SCAN or might become so, and the hybrid hasn't tested any other charge. The valence-band top is the perfect cell's highest level, moved by r²SCAN's step from its k-point to the true top, and the gap of 1.2 eV is HSE06's by our DFT code. These values leave out spin–orbit coupling, which narrows the ground state's gap by 0.02 eV.", "As the Fermi level rises through the gap, the defect's charge goes from +1 to 0, then −1. (+1/0) lies 0.20 eV above the valence-band top and 0.98 eV below the conduction-band bottom. (0/−1) lies 0.44 eV above the valence-band top and 0.73 eV below the conduction-band bottom.", "Counting from the valence-band top, the study from r²SCAN+rVV10's energies, in the same gap, has (+1/0) at 0.17 eV; (0/−1) at 0.44 eV. Not all of that study's levels are settled.", "At a charge of −1, it has 3 As at 2.81 to 2.84 Å, where Sn had 3 As at 2.72 Å. At a charge of 0, with one unpaired electron and 44% of the atoms' spin on one In and one As, it has 3 As at 2.71 to 2.74 Å, where Sn had 3 As at 2.72 Å. At a charge of +1, it has 3 As at 2.62 to 2.67 Å, where Sn had 3 As at 2.72 Å.", "The remaining notes are on the crystal's structure and ground state.", "At its size, the gap in r²SCAN+rVV10 is typically 20 to 40% too narrow, by our tests, and can be under half the real one."], "on_the_method": {"known_error": "Twenty donors' levels were 0.13 eV from measured ones on average, but the eight deeper than 0.1 eV were 0.3 off and the worst 1.2."}}, "run_times": {"this_property": ["Our DFT code, r²SCAN single point (49 atoms, 2×2×2 k-mesh): 42 s on 4 vCPUs (AMD EPYC).", "Our DFT code, r²SCAN single point (49 atoms, 3×3×3 k-mesh): 23 s on 16 vCPUs (AMD EPYC).", "Our DFT code, r²SCAN single point with band energies, 4 runs (49 atoms): from 41 s (3×3×3 k-mesh, bands at 4 k-points) to 87 s (2×2×2 k-mesh, bands at 30 k-points) on 16 vCPUs, summing to 4.3 min.", "Our DFT code, HSE06 single point with band energies (49 atoms, 4 k-points, bands at 1 k-point): 15 min on 32 vCPUs (Intel Xeon).", "Our DFT code, r²SCAN DFPT Γ-point phonons, permittivity and Born charges with their ground state (49 atoms, 3×3×3 k-mesh, further k-points of its own for the field's response): 40 min on 16 vCPUs (Intel Xeon).", "Our DFT code, r²SCAN DFPT Γ-point phonons with their ground state (49 atoms, 4×4×4 k-mesh): 44 min on 16 vCPUs (Intel Xeon).", "pydefect, finite-size charge corrections, 11 runs: 1 to 2 s each on 4 vCPUs, summing to 21 s.", "Its runs, timed or not, include those on the perfect crystal, and the semilocal search for the defect's structures."]}}